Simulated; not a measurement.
{"formula": "CuAlS2", "space_group": "I-42d", "property": "point defect", "of": {"defect": "Mn on Cu's site"}, "method": {"name": "HSE06 supercell at one k-point, with the atoms held where r²SCAN left them after a search in PBEsol, and corrected for its size", "program": "VASP 6.6.1, with our DFT code for the band gap and the permittivities, and pydefect 0.10.1 for the correction", "known_error": "Twelve levels of V to Ni in five semiconductors, none an oxide or halide, lay 0.2 eV too near the valence band on average and up to 0.75."}, "notes": ["Charges from +4 to −4 were calculated, in a supercell of 48 atoms whose images lie 9.9 Å apart. There, at one mean-value k-point, away from Γ, VASP relaxed 45 defect structures with PBEsol, and then, with r²SCAN, the best at each charge that the defect held. A relaxation stops, often at its first step in the second functional, once it is predicted to gain under 4 meV more in the first or 8 meV in the second, and that gain is counted. One that runs out of steps may have up to 50 meV left. The size correction (after Kumagai and Oba) uses a static permittivity of 7.8 to 8.1 by axis.", "Where Mn has a partly filled d or f shell, its levels are less sure, since its structures and spins are r²SCAN's, and a hybrid too can misplace such a shell.", "Only the nearest neighbours are listed, so longer bonds may be left out.", "The remaining notes are on the crystal's structure and ground state.", "r²SCAN puts Cu's and Ag's filled d levels too high, so such a compound's gap is typically 0.6 to 1.1 eV too narrow, and can close."], "caution": "Some of these results are doubtful; see the notes after them.", "values": {"host_band_gap_eV": 3.16, "stable_charges": [1, 0], "transition_levels": [{"charges": "+1/0", "above_valence_band_eV": 2.66, "below_conduction_band_eV": 0.49}]}, "structure": {"cell": {"a": 5.294, "c": 10.478}, "sites": [["Cu", "4a", 0, 0, 0], ["Al", "4b", 0, 0, 0.5], ["S", "8d", 0.2568, 0.25, 0.125]], "relaxed_in": "r²SCAN", "starting_structure": "a measured one from the Crystallography Open Database"}, "ground_state": {"method": "r²SCAN", "program": "our DFT code", "energy_above_hull_meV_per_atom": 0, "magnetic_order": "none"}, "notes_on_the_results": {"notes": ["VASP then ran HSE06 on four of the defect's structures and on the perfect cell, with the atoms held. Those are the states that were stable in r²SCAN or might become so, and the hybrid hasn't tested any other charge. The valence-band top is the perfect cell's highest level, moved by r²SCAN's step from its k-point to the true top, and the gap of 3.2 eV is HSE06's by our DFT code.", "As the Fermi level rises through the gap, the defect's charge goes from +1 to 0. (+1/0) lies 2.66 eV above the valence-band top and 0.49 eV below the conduction-band bottom. No negative state was found to be stable in the gap.", "Counting from the valence-band top, the study from r²SCAN's energies, in the same gap, has (+1/0) at 2.52 eV.", "At a charge of +1, with five unpaired electrons and 97% of the atoms' spin on one Mn, it has 4 S at 2.40 Å, where Cu had 4 S at 2.31 Å. At a charge of 0, with four unpaired electrons and 97% of the atoms' spin on one Mn, it has 4 S at 2.38 Å, where Cu had 4 S at 2.31 Å.", "HSE06 often makes so wide a gap too narrow, by a few tenths of an eV or, in the widest, by over 2 eV, so levels may lie further from one edge or both than is given, and one just inside the true gap may be missed."]}, "run_times": {"this_property": ["Our DFT code, r²SCAN single point (8 atoms, 75 k-points): 2 s on 4 vCPUs (AMD EPYC).", "Our DFT code, HSE06 single point with band energies (8 atoms, 75 k-points, bands at 2 k-points): 17 s on 16 vCPUs (AMD EPYC).", "Our DFT code, r²SCAN single point with band energies (8 atoms, 147 k-points, bands at 4 k-points): 3 s on 4 vCPUs (AMD EPYC).", "Our DFT code, r²SCAN DFPT Γ-point phonons, permittivity and Born charges with their ground state (8 atoms, 5×5×5 k-mesh, 6×6×6 k-mesh for the field's response in a reduced basis): 66 s on 16 vCPUs (AMD EPYC).", "pydefect, finite-size charge corrections, 54 runs: 2 to 3 s each on 4 vCPUs, summing to 1.8 min.", "Its runs, timed or not, include those on the perfect crystal, and the semilocal search for the defect's structures."]}}